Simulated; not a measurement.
{"fragment": "SiHI2", "formula": "SiHI2", "face": "ScSi(010)", "about": "Part of a network of reactions for the thermal atomic layer deposition of ScSi on itself. The slab was cut from the crystal at rev-vdW-DF2's lattice (a = 3.975, b = 9.870, c = 3.658 Å), and is 7.6 Å thick, with its lowest 50% of atoms held and Sc and Si outermost. In rev-vdW-DF2 it had the lowest surface energy of 26 endings of 9 low-index faces that aren't polar, each in its smallest cell, at chemical potentials midway between those of the film's equilibria with its two neighbouring solids. In rev-vdW-DF2's tests of this slab with Cl, CO and an adatom, a finer k-mesh than the energies' moved an energy of adsorption by up to 0.01 eV (0.6%), a wider cell (where the site was the same) by 0.007 eV (0.3%), and more held layers by 0.02 eV (1.1%), where the percentages are of those energies' mean size. Its low work function can bring the program's warning of density in the vacuum, but 7.5 Å more vacuum moved the energies of HN(CH₃)₂, CH₃ and Br by at most 0.001 eV (0.1% of their binding).", "method": "Plane-wave PAW DFT. rev-vdW-DF2 made the structures and vibrations, from starts that learned potentials proposed, and r²SCAN+rVV10, optB88-vdW and RPBE are single points on those structures. optB88-vdW is close kin to rev-vdW-DF2, so their agreement shows little, and RPBE has no dispersion, so it binds large fragments too weakly. A star marks what is adsorbed. Each fragment is alone in its cell on a clean face, where a film that grows is crowded and rough. Energies are electronic, with no zero-point energy unless they say so. The slab is Sc32Si32, with its lowest 32 atoms held, in a cell of 1.16 nm² by 25 Å, with a dipole correction. Its k-mesh is 2×2 shifted for structures and 3×3 for energies, which are extrapolated from a Gaussian smearing of 0.2 eV. Each energy had a search for lower electronic states. rev-vdW-DF2's also tested for a magnet, and the other methods have spin only where it found one. Free molecules and solids were relaxed in rev-vdW-DF2 too, in cells and meshes of their own, and each method has one cutoff for them and the slab. Atoms count as bonded within 1.22 times the sum of their covalent radii plus 0.1 Å, and hollows of different stacking aren't told apart. Wavenumbers are with the slab held still, so by the reduced mass the stretch of a bond to one of its atoms is too low, by up to about half where that atom is much the lighter.", "search": "The learned potential PET-MAD relaxed 112 starts, which were made by docking it at random sites. It then tried 64 changes to the lowest. Another learned potential relaxed 144 more starts. DFT relaxed 4 of the proposed structures.", "known_errors": ["Against 9 binding energies of H, O and small molecules on Ru, Rh and Ir, derived from measurements, the mean absolute error was 0.33 eV (29% of the mean size) in rev-vdW-DF2, 0.49 (43%) in r²SCAN+rVV10, 0.33 (29%) in optB88-vdW and 0.29 (25%) in RPBE. In rev-vdW-DF2, all of them were too strong. RPBE's error is mostly that of NH₃ and two alkanes, which it binds too weakly or not at all. In rev-vdW-DF2, 7 differences between them of over 0.2 eV (0.61 on average) were 25% off, and 100% had the right sign. So rev-vdW-DF2 missed our pass mark (0.2 eV and 25%, with differences under 50% off and 85% right in sign). Trends between faces are barely tested. No measured case had a halogen, a precursor or a large ligand, or was on Mo or a compound.", "A random 75 early fragments were searched again, about three times as hard and from another seed. In rev-vdW-DF2 that found a state over 0.1 eV lower (3% of a mean formation energy) in 6 of them, by at most 0.8 eV. The larger ones among them had had about 50 to 65 starts on PET-MAD, where later ones have 112."], "first_starts_that_became_something_else_on_PET-MAD": {"SiH* + 2 I*": 95, "SiHI* + I*": 2}, "formation_energy_eV": {"reaction": "2 HI(g) + SiH4(g) → SiHI2* + 2.5 H2(g)", "rev-vdW-DF2": -3.9, "r²SCAN+rVV10": -3.96, "optB88-vdW": -4.04, "RPBE": -2.8, "range": "1.24 eV, 34% of their mean size (0.14 eV without RPBE)", "signs": "agree"}, "in_rev-vdW-DF2": {"bonded": "I to 1 Sc; Si to 1 Sc; I to 2 Sc", "bonds_to_the_slab_Å": {"I1–Sc(s)": [2.95], "Si2–Sc(s)": [2.73], "I4–Sc(s)": [3.0, 3.17]}, "own_bonds_Å": {"I1–Si2": 2.69, "Si2–H3": 1.52, "Si2–I4": 2.84}, "bader_charge_e": -1.02, "bader_charges_e": {"I1": -0.54, "Si2": 0.73, "H3": -0.65, "I4": -0.57}, "work_function_eV": {"clean": 2.93, "with_it": 3.7}, "d_band_centre_of_the_bonded_atoms_when_clean_eV": 1.38, "largest_move_of_a_slab_atom_Å": 0.12, "wavenumbers_cm-1": "24 28 37 67 81 88 134 172 198 584 597 1989", "structure_Å": "I1 0.00 0.00 3.03; Si2 0.94 2.45 2.42; H3 1.10 2.84 3.88; I4 -1.61 3.67 2.61; Sc(s) -0.13 -0.37 0.11; Sc(s) 2.31 2.33 0.06; Sc(s) -3.02 2.36 0.09; Sc(s) -0.61 4.95 0.09"}, "doubts": ["Some of these results are doubtful; see the notes after them."], "notes_on_the_results": {"doubts": ["In DFT 3 of its 4 starts didn't stay whole, and the lowest of those became SiH* + 2 I*, so this minimum may be a high and short-lived one, whose energy is no guide to how strongly the face binds it."]}, "run_times": ["a search for a fragment's poses with the learned potential PET-MAD (68 atoms): 1,090 s on 16 vCPUs (Intel Xeon).", "relaxations with a learned potential, and not DFT (68 atoms): 22 s on one shared H100.", "rev-vdW-DF2 relaxation of a slab, 5 runs (64 to 68 atoms): 66 to 668 s each on 16 vCPUs (AMD EPYC, Intel Xeon).", "rev-vdW-DF2 single point on a slab, with a search for lower electronic states, 3 runs (64 to 68 atoms): 26 to 242 s each on 16 vCPUs (AMD EPYC, Intel Xeon).", "r²SCAN+rVV10 single point on a slab, with a search for lower electronic states, 2 runs (64 to 68 atoms): 99 to 217 s each on 16 vCPUs (AMD EPYC, Intel Xeon).", "optB88-vdW single point on a slab, with a search for lower electronic states, 2 runs (64 to 68 atoms): 34 to 85 s each on 16 vCPUs (AMD EPYC, Intel Xeon).", "RPBE single point on a slab, with a search for lower electronic states, 2 runs (64 to 68 atoms): 48 to 56 s each on 16 vCPUs (Intel Xeon).", "rev-vdW-DF2 force constants of an adsorbate by finite differences in the DFT code (68 atoms): 747 s on 16 vCPUs (Intel Xeon)."]}